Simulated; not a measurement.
{"material": "PdSn3", "space_group": "Cmce (64)", "method": "Plane-wave PAW DFT in our DFT code, on a perfect, fully ordered crystal, which may really be disordered, or stable only at another pressure or temperature. The main method, r²SCAN, relaxed it at 0 K within its space group, and searched its primitive cell for a lower electronic or magnetic state. Its Fermi surface is in r²SCAN, PBEsol, LAK (the meta-GGA of Lebeda, Aschebrock and Kümmel), HSE06 and r²SCAN with spin–orbit coupling, all from that structure and any moments, with no further search. Spin–orbit coupling is left out unless it's named. The interpolated bands were cut into sheets at a row of energies, for a thermal mean at 295 K, and Chambers's formula was summed over the electrons' semiclassical orbits on them, without magnetic breakdown. Except in any section on phonons, the scattering isn't calculated. Every state is assumed to have either the same mean free path λ or the same relaxation time, whose size then cancels from the weak-field Hall coefficient. In r²SCAN, PBEsol, LAK, HSE06 and r²SCAN with spin–orbit coupling the sheets are the program's coarser ones, since the run with the usual ones failed. The Hall tensors for assumed scattering in r²SCAN, PBEsol, LAK, HSE06 and r²SCAN with spin–orbit coupling, at 295 K, and any bands' parts of them, come instead from further runs, in which our own code summed the weak-field limit of Chambers's formula over the sheets' triangles, with no orbits. Those sheets were cut at the usual accuracy, though in PBEsol, LAK, HSE06 and r²SCAN with spin–orbit coupling without the program's optional refinement.", "definitions": "The Hall tensor R is that of E = (R B) × J, and is negative for electrons. Its mean is a third of its trace. The Hall density is 1/|eR|, from that mean, and counts the carriers only for a single round pocket. ρλ is the resistivity times an equal path, and its mean is that of the mean conductivity. The Hall mobility is the size of the mean R over the mean resistivity, so in an anisotropic metal it mixes directions. It's left out where the anisotropy is extreme, or puts it above the mobility for every choice of axes. The ballistic conductance is per area of the named plane. x lies along a, y in the plane of a and b, and z at right angles to both.", "tests": "Our tests, as shares of a Hall tensor's largest component (or of 0.5e-10 m³/C, if that is more), for assumed scattering: in the main method, finer meshes and sheets moved about 4,000 metals' tensors at 0 K by a median 0.3%, about one in 100 by over 10%, and the worst by 56%. Our own sum over the triangles stands in for the orbits where the usual sheets failed, where ρλ differs over tenfold between directions, or where the tensors at 0 and 295 K lie very far apart. In PBEsol, VASP with BoltzTraP2 repeated 131 cells of up to 8 atoms within a median 2.5% for equal paths and 5% for equal times, though a tenth were over about 20% off, and the worst 73%. The finer settings moved the mean transverse magnetoresistance at 100 T nm by a median 0.3% of itself and up to 20%, where it's over 0.001%. HSE06's k-mesh is twice as coarse as the others', and neither it nor the phonons' meshes were tested.", "lab_check": "Our Hall coefficients missed their lab check, which was fixed beforehand for equal paths. In 15 nonmagnetic compounds at room temperature, two of them silicides and none an aluminide, the main method's differed from the measured ones by a median 59%, with one sign wrong, and 5 of 14 elements' signs were wrong too. For equal times the compounds' differed by 57%, with no sign wrong. With the phonons' own scattering they differed by 39%, with no sign wrong, in the 14 that gave a value. Most of the measurements are of films or were read off figures, and three doubtful ones were left out. Other studies of three of our worst misses, which we looked for only afterwards, differ from those used by up to tenfold and lie nearer to ours, so these figures may overstate our errors up to twofold.", "series": ["The Pd–Sn system: Hall coefficients"], "doubts": ["Some of these results are doubtful; see the notes after them."], "with_the_phonons'_scattering": "Its phonons weren't calculated, so its stability is unchecked too.", "Hall_coefficient_at_295_K_for_assumed_scattering_1e-10_m3_C": {"r²SCAN": {"equal_mean_free_paths": {"field along a": -4.97, "field along b": 2.88, "field along c": -1.92, "mean": -1.34}, "equal_relaxation_times": {"field along a": -6.87, "field along b": 1.19, "field along c": -1.3, "mean": -2.33}}, "PBEsol": {"equal_mean_free_paths": {"field along a": -3.61, "field along b": 2.45, "field along c": -1.75, "mean": -0.972}, "equal_relaxation_times": {"field along a": -5.52, "field along b": 0.817, "field along c": -1.51, "mean": -2.07}}, "LAK": {"equal_mean_free_paths": {"field along a": -5.35, "field along b": 3.0, "field along c": -2.61, "mean": -1.65}, "equal_relaxation_times": {"field along a": -7.29, "field along b": 1.77, "field along c": -1.22, "mean": -2.25}}, "HSE06": {"equal_mean_free_paths": {"field along a": -5.36, "field along b": 2.71, "field along c": -2.18, "mean": -1.61}, "equal_relaxation_times": {"field along a": -6.91, "field along b": 1.03, "field along c": -1.14, "mean": -2.34}}, "r²SCAN with spin–orbit coupling": {"equal_mean_free_paths": {"field along a": -4.91, "field along b": 2.66, "field along c": -1.85, "mean": -1.36}, "equal_relaxation_times": {"field along a": -6.91, "field along b": 1.24, "field along c": -1.39, "mean": -2.35}}}, "its_mean_for_equal_paths": {"sign": "All 5 methods with a value have it negative, though they share that assumption.", "range_across_methods_1e-10_m3_C": 0.678, "as_percent_of_their_mean_size": 49.0}, "from_that_mean": {"r²SCAN": {"sign": "as of electrons", "Hall_density_1e22_per_cm3": 4.66, "Hall_density_per_atom": 1.07, "Hall_mobility_for_each_nm_of_path_cm2_V_s": 0.72}, "PBEsol": {"sign": "as of electrons", "Hall_density_1e22_per_cm3": 6.42, "Hall_density_per_atom": 1.48, "Hall_mobility_for_each_nm_of_path_cm2_V_s": 0.541}, "LAK": {"sign": "as of electrons", "Hall_density_1e22_per_cm3": 3.78, "Hall_density_per_atom": 0.868, "Hall_mobility_for_each_nm_of_path_cm2_V_s": 0.854}, "HSE06": {"sign": "as of electrons", "Hall_density_1e22_per_cm3": 3.87, "Hall_density_per_atom": 0.889, "Hall_mobility_for_each_nm_of_path_cm2_V_s": 0.872}, "r²SCAN with spin–orbit coupling": {"sign": "as of electrons", "Hall_density_1e22_per_cm3": 4.57, "Hall_density_per_atom": 1.05, "Hall_mobility_for_each_nm_of_path_cm2_V_s": 0.706}}, "by_band_in_r²SCAN_for_equal_paths": {"about": "The bands near the Fermi level, upwards in energy, but for those with next to no part. Two that a screw axis sticks together on a face of the zone count as one.", "bands": [{"percent_of_the_conductivity": 53.0, "part_of_the_mean_Hall_coefficient_1e-10_m3_C": 4.8}, {"percent_of_the_conductivity": 46.9, "part_of_the_mean_Hall_coefficient_1e-10_m3_C": -5.98}, {"percent_of_the_conductivity": 0.1, "part_of_the_mean_Hall_coefficient_1e-10_m3_C": -0.158}]}, "magnetoresistance": {"about": "The rise of the resistivity in a field, in % and to no finer than 0.001, for equal paths. It depends only on the field times the path. A mean is over fields and currents along x, y and z. These values have no lab check.", "transverse_mean": {"r²SCAN": {"100 T nm": 5.2, "1000 T nm": 86.0}, "PBEsol": {"100 T nm": 5.6, "1000 T nm": 90.0}, "LAK": {"100 T nm": 4.8, "1000 T nm": 84.0}, "HSE06": {"100 T nm": 5.0, "1000 T nm": 85.0}, "r²SCAN with spin–orbit coupling": {"100 T nm": 4.9, "1000 T nm": 90.0}}, "longitudinal_mean": {"r²SCAN": {"100 T nm": 2.7, "1000 T nm": 30.0}, "PBEsol": {"100 T nm": 2.9, "1000 T nm": 32.0}, "LAK": {"100 T nm": 2.5, "1000 T nm": 30.0}, "HSE06": {"100 T nm": 2.6, "1000 T nm": 30.0}, "r²SCAN with spin–orbit coupling": {"100 T nm": 2.3, "1000 T nm": 29.0}}, "in_r²SCAN_at_100_T_nm": {"field along x": {"current along x": 2.5, "current along y": 5.0, "current along z": 4.6}, "field along y": {"current along x": 4.9, "current along y": 2.6, "current along z": 4.8}, "field along z": {"current along x": 6.2, "current along y": 5.6, "current along z": 3.0}}}, "Fermi_surface": {"r²SCAN": {"rho_lambda_1e-16_ohm_m2": {"along a": 17.7, "along b": 18.1, "along c": 20.2, "mean": 18.6}, "mean_speed_1e5_m_s": 7.46, "ballistic_conductance_1e15_S_m2": {"(001)": 0.366, "(100)": 0.387, "(010)": 0.393, "(110)": 0.414, "(101)": 0.388, "(011)": 0.382, "(111)": 0.395}}, "PBEsol": {"rho_lambda_1e-16_ohm_m2": {"along a": 17.0, "along b": 18.1, "along c": 18.9, "mean": 18.0}, "mean_speed_1e5_m_s": 7.07, "ballistic_conductance_1e15_S_m2": {"(001)": 0.39, "(100)": 0.406, "(010)": 0.398, "(110)": 0.42, "(101)": 0.408, "(011)": 0.397, "(111)": 0.409}}, "LAK": {"rho_lambda_1e-16_ohm_m2": {"along a": 18.6, "along b": 18.3, "along c": 21.4, "mean": 19.3}, "mean_speed_1e5_m_s": 7.52, "ballistic_conductance_1e15_S_m2": {"(001)": 0.348, "(100)": 0.365, "(010)": 0.386, "(110)": 0.404, "(101)": 0.371, "(011)": 0.367, "(111)": 0.379}}, "HSE06": {"rho_lambda_1e-16_ohm_m2": {"along a": 17.5, "along b": 17.9, "along c": 20.4, "mean": 18.5}, "mean_speed_1e5_m_s": 8.27, "ballistic_conductance_1e15_S_m2": {"(001)": 0.365, "(100)": 0.392, "(010)": 0.397, "(110)": 0.417, "(101)": 0.388, "(011)": 0.383, "(111)": 0.397}}, "r²SCAN with spin–orbit coupling": {"rho_lambda_1e-16_ohm_m2": {"along a": 18.3, "along b": 18.6, "along c": 21.3, "mean": 19.3}, "mean_speed_1e5_m_s": 7.16, "ballistic_conductance_1e15_S_m2": {"(001)": 0.35, "(100)": 0.374, "(010)": 0.381, "(110)": 0.4, "(101)": 0.371, "(011)": 0.368, "(111)": 0.38}}}, "at_0_K": {"Hall_coefficient_1e-10_m3_C": {"r²SCAN": {"equal_mean_free_paths": {"field along a": -6.03, "field along b": 2.9, "field along c": -1.11, "mean": -1.41}, "equal_relaxation_times": {"field along a": -7.74, "field along b": 1.1, "field along c": -1.66, "mean": -2.76}}}, "largest_change_of_a_component_with_finer_meshes_and_sheets_in_r²SCAN": {"equal_mean_free_paths": {"1e-10_m3_C": 0.004, "percent_of_the_largest_component": 0.1}, "equal_relaxation_times": {"1e-10_m3_C": 0.004, "percent_of_the_largest_component": 0.1}}}, "copper_calculated_likewise": {"Hall_coefficient_at_295_K_1e-10_m3_C": {"with_the_phonons'_scattering": {"r²SCAN": -0.399, "PBEsol": -0.389, "RPBE": -0.477}, "equal_mean_free_paths": {"r²SCAN": -0.357, "PBEsol": -0.358, "LAK": -0.35, "HSE06": -0.375}, "equal_relaxation_times": {"r²SCAN": -0.452, "PBEsol": -0.453, "LAK": -0.444, "HSE06": -0.472}}, "transverse_magnetoresistance_at_100_T_nm_percent": {"r²SCAN": 0.027, "PBEsol": 0.027, "LAK": 0.027, "HSE06": 0.028}}, "structure_in_r²SCAN": {"conventional_cell": {"lengths_A": [17.3576, 6.4896, 6.5266], "angles_deg": [90.0, 90.0, 90.0]}, "primitive_vectors_A": [[8.6788, -3.2448, 0.0], [8.6788, 3.2448, 0.0], [0.0, 0.0, 6.5266]], "fractional_sites": [["Pd", 0.0853, 0.0853, 0.0], ["Pd", 0.4147, 0.4147, 0.5], ["Pd", 0.9147, 0.9147, 0.0], ["Pd", 0.5853, 0.5853, 0.5], ["Sn", 0.8392, 0.1608, 0.3386], ["Sn", 0.6608, 0.3392, 0.8386], ["Sn", 0.3392, 0.6608, 0.1614], ["Sn", 0.1608, 0.8392, 0.6614], ["Sn", 0.9982, 0.3379, 0.672], ["Sn", 0.5018, 0.1621, 0.172], ["Sn", 0.1621, 0.5018, 0.828], ["Sn", 0.3379, 0.9982, 0.328], ["Sn", 0.0018, 0.6621, 0.328], ["Sn", 0.4982, 0.8379, 0.828], ["Sn", 0.8379, 0.4982, 0.172], ["Sn", 0.6621, 0.0018, 0.672]]}, "notes_on_the_results": {"doubts": ["In HSE06 the program warned of a possible lower state, with a gap or unpaired spins, though true metals can get that warning too. None was searched for.", "In r²SCAN its bands' parts of the mean Hall coefficient for equal paths nearly cancel, so unequal scattering could change even its sign."]}, "run_times": ["r²SCAN relaxation of the crystal, with a search for lower electronic states, in our DFT code (16 atoms): 561 s on 32 vCPUs (Intel Xeon).", "r²SCAN Fermi sheets at 295 K, with their orbits in a magnetic field, in our DFT code, in which at least one calculation stopped for want of memory: 341 s on 16 vCPUs (AMD EPYC 9755).", "r²SCAN Fermi sheets at 295 K, with their orbits in a magnetic field, in our DFT code (16 atoms): 268 s on 16 vCPUs (Intel Xeon).", "r²SCAN Fermi sheets at 0 K, with their orbits in a magnetic field, in our DFT code, 2 runs (16 atoms): 75 to 287 s each on 16 vCPUs (AMD EPYC, Intel Xeon).", "PBEsol Fermi sheets at 295 K, with their orbits in a magnetic field, in our DFT code, in which at least one calculation stopped for want of memory: 299 s on 16 vCPUs (AMD EPYC 9755).", "PBEsol Fermi sheets at 295 K, with their orbits in a magnetic field, in our DFT code (16 atoms): 115 s on 16 vCPUs (AMD EPYC).", "LAK Fermi sheets at 295 K, with their orbits in a magnetic field, in our DFT code, in which at least one calculation stopped for want of memory: 364 s on 16 vCPUs (AMD EPYC 9755).", "LAK Fermi sheets at 295 K, with their orbits in a magnetic field, in our DFT code (16 atoms): 110 s on 16 vCPUs (AMD EPYC).", "HSE06 Fermi sheets at 295 K, with their orbits in a magnetic field, in our DFT code, in which at least one calculation stopped for want of memory: 620 s on 16 vCPUs (Intel Xeon).", "HSE06 Fermi sheets at 295 K, with their orbits in a magnetic field, in our DFT code (16 atoms): 450 s on 16 vCPUs (Intel Xeon).", "r²SCAN with spin–orbit coupling Fermi sheets at 295 K, with their orbits in a magnetic field, in our DFT code, in which at least one calculation stopped for want of memory: 709 s on 16 vCPUs (Intel Xeon).", "r²SCAN with spin–orbit coupling Fermi sheets at 295 K, with their orbits in a magnetic field, in our DFT code (16 atoms): 413 s on 16 vCPUs (Intel Xeon).", "r²SCAN Fermi sheets at 295 K, for the sum over their triangles, in our DFT code (16 atoms): 840 s on 16 vCPUs (AMD EPYC).", "PBEsol Fermi sheets at 295 K, for the sum over their triangles, in our DFT code (16 atoms): 211 s on 16 vCPUs (Intel Xeon).", "LAK Fermi sheets at 295 K, for the sum over their triangles, in our DFT code (16 atoms): 168 s on 16 vCPUs (Intel Xeon).", "HSE06 Fermi sheets at 295 K, for the sum over their triangles, in our DFT code (16 atoms): 295 s on 16 vCPUs (AMD EPYC).", "r²SCAN with spin–orbit coupling Fermi sheets at 295 K, for the sum over their triangles, in our DFT code, in which at least one calculation stopped for want of memory: 1,358 s on 16 vCPUs (Intel Xeon).", "r²SCAN with spin–orbit coupling Fermi sheets at 295 K, for the sum over their triangles, in our DFT code (16 atoms): 324 s on 32 vCPUs (Intel Xeon)."]}